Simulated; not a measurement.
{"formula": "IrBiAs", "space_group": "P2_1/c", "property": "electric field gradients and quadrupole couplings", "method": {"name": "r²SCAN", "program": "dft", "known_error": "These runs use's own PAW data, which differ from the ground state's."}, "notes": ["Spin–orbit coupling is left out, which can move the gradients at and beside Ir and Bi. In our tests it moved some heavy elements' by next to nothing, and Bi's in Bi₂Se₃ by over half.", "The remaining notes are on the crystal's structure and ground state.", "Without spin–orbit coupling, the gap in r²SCAN of a compound of Pb, Bi or Po can be far wider than the real one, as it is in PbTe and Bi₂Te₃."], "caution": "Some of these results are doubtful; see the notes after them.", "values": {"sites": {"Ir": {"Vzz_1e21_V_per_m2": 9.97, "asymmetry": 0.65, "isotope": "191Ir", "quadrupole_coupling_size_MHz": 197, "highest_NQR_line_MHz": 105}, "Bi": {"Vzz_1e21_V_per_m2": 25.6, "asymmetry": 0.82, "Vzz_axis": "towards a neighbouring As", "isotope": "209Bi", "quadrupole_coupling_size_MHz": 261, "highest_NQR_line_MHz": 41.1}, "As": {"Vzz_1e21_V_per_m2": -10.1, "asymmetry": 0.47, "isotope": "75As", "quadrupole_coupling_size_MHz": 76.3, "highest_NQR_line_MHz": 39.5}}}, "structure": {"cell": {"a": 6.546, "b": 6.465, "c": 6.573, "beta": 113.89}, "sites": [["Ir", "4e", 0.2051, 0.0162, 0.2018], ["Bi", "4e", 0.3464, 0.6293, 0.1345], ["As", "4e", 0.1484, 0.139, 0.8288]], "relaxed_in": "r²SCAN", "starting_structure": "a calculated one from the Alexandria database"}, "ground_state": {"method": "r²SCAN", "program": "dft", "energy_above_hull_meV_per_atom": 0, "magnetic_order": "none"}, "notes_on_the_results": {"notes": ["The gradients are for atoms at rest. Vzz is the tensor's principal value of largest size. A coupling is the size of eQVzz/h, for the isotope's tabulated quadrupole moment Q (Stone, IAEA, INDC(NDS)-0833, 2021, and for Bi arXiv:2503.19488).", "By Löwdin's projections in the DFT code, Bi's p orbital along the axis of Vzz holds 0.93 electrons, and the two across it 1.09 each on average. These counts move charge from anions to cations, so they compare only between sites with like neighbours, and to about 0.03 electron. In our tests an imbalance of under 0.2 electron followed the gradient poorly.", "The gradient at Ir is less sure than the known error says.", "Where the asymmetry is near 1, Vzz's sign and axis say little."]}, "run_times": {"this_property": ["r²SCAN single point with electric field gradients (12 atoms, 144 k-points): 49 s on 4 vCPUs (Intel Xeon).", "r²SCAN single point (12 atoms, 144 k-points): 43 s on 4 vCPUs (AMD EPYC).", "Together these used 6.1 vCPU-minutes."]}}